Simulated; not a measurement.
{"material": "amorphous Si₀.₈Zr₀.₂O₂ on Si", "family": "amorphous insulators on silicon, germanium and other cubic channels", "design": {"channel": "Si", "host": "Si", "guest": "Zr", "share": 0.2, "nitrogen": 0}, "what": "one cell of amorphous Si₀.₈Zr₀.₂O₂", "formula": "Zr7O70Si28", "method": "Quenched from the melt with the learned potential PET-MAD, which also gave the vibrations, and relaxed with its cell in r²SCAN (our DFT code). The gap with vibrations is from one snapshot, so its difference from the gap at rest is noisy. A gap is at Γ. It passes over one filled level for every 20 anions, and up to as many empty ones that are spread over fewer than ten atoms. The optical permittivity is from r²SCAN in VASP.", "check_against_measurements": {"summary": "This method failed its check, against internal photoemission from one group on 12 channels and photoemission from seven groups on silicon. Between channels, a change in the insulator's conduction edge over the channel's valence edge was 0.68 eV off (root mean square), where 0.5 was allowed and predicting no change gives 0.70. A change of insulator was 0.69 eV off for electrons, against 0.64, and 0.87 for holes, against 0.92. Without silica, both were about twice as far off as predicting no change. Against internal photoemission, the conduction edges of insulators other than silica lay 0.5 eV too low on silicon, on average, and 0.5 eV too high on germanium. Barriers for holes were 0.7 eV too high on average, and Al₂O₃'s and HfO₂'s on silicon 0.9 to 2.3 eV too high. Nine of the alloy channels weren't compared, SiGe among them. The channel's gap, which the barrier for electrons subtracts, is unchecked, as are the density, the permittivity and the bonds.", "properties": {}}, "caveats": ["By our own rule, a cell is partly crystallised if its cations' strongest Bragg peak is over half a perfect crystal's. Glassy ones have 0.15 to 0.4 of it, and some lie between.", "The hybrid's gaps of these glasses can miss those of real films by about 2 eV either way. Silica's is 9.9 eV against a measured 8.9 (Afanas'ev and Stesmans, 2000)."], "quench_ps": 13.8, "partly_crystallised": false, "density_g_cm3": 2.761, "optical_permittivity_zz": 2.493, "gap_ev": {"r2scan": 5.617, "hse06": 6.631, "dielectric_dependent_pbe0": 8.965, "dielectric_dependent_pbe0_with_vibrations": 8.904}, "cations": {"Si": {"anions_around": 4.0, "median_bond_angstrom": 1.622}, "Zr": {"anions_around": 5.286, "median_bond_angstrom": 1.996}}, "largest_force_left_ev_angstrom": 0.037, "structure_from_learned_potential": {"lattice_angstrom": [[11.586, 0.0, 0.0], [0.0, 11.586, 0.0], [0.0, 0.0, 11.586]], "sites_fractional": [["O", 0.1213, 0.9974, 0.5554], ["O", 0.7716, 0.4496, 0.6507], ["O", 0.3483, 0.437, 0.1117], ["O", 0.428, 0.0965, 0.3029], ["O", 0.1513, 0.6164, 0.0102], ["O", 0.5243, 0.631, 0.8997], ["Si", 0.8485, 0.2858, 0.9665], ["Si", 0.0349, 0.2913, 0.4793], ["Si", 0.4976, 0.0783, 0.1824], ["Si", 0.2743, 0.9991, 0.1109], ["Si", 0.3747, 0.5449, 0.6281], ["Si", 0.4488, 0.6388, 0.3989], ["Si", 0.8749, 0.107, 0.3522], ["O", 0.2005, 0.3527, 0.9633], ["O", 0.5691, 0.4661, 0.1275], ["O", 0.0169, 0.8291, 0.3693], ["Si", 0.2002, 0.1125, 0.5566], ["O", 0.7406, 0.1365, 0.3793], ["O", 0.9345, 0.6557, 0.0606], ["Si", 0.7235, 0.3385, 0.7244], ["O", 0.5769, 0.1893, 0.1562], ["O", 0.6951, 0.7666, 0.2334], ["Zr", 0.9486, 0.4769, 0.7089], ["Si", 0.4478, 0.5221, 0.1667], ["O", 0.7993, 0.1639, 0.0235], ["O", 0.6216, 0.8003, 0.7993], ["O", 0.4008, 0.0542, 0.0814], ["O", 0.7862, 0.8036, 0.4357], ["O", 0.106, 0.3796, 0.3937], ["O", 0.7301, 0.9804, 0.8569], ["Zr", 0.6797, 0.0961, 0.5369], ["Si", 0.3207, 0.4201, 0.9753], ["O", 0.1384, 0.1723, 0.8364], ["Si", 0.4421, 0.0927, 0.6728], ["O", 0.889, 0.8054, 0.8847], ["O", 0.1249, 0.7281, 0.1852], ["O", 0.4034, 0.4244, 0.6924], ["O", 0.4568, 0.2103, 0.7429], ["Si", 0.469, 0.3406, 0.7833], ["O", 0.2725, 0.9377, 0.3852], ["O", 0.7642, 0.9429, 0.1044], ["O", 0.3033, 0.0828, 0.6492], ["O", 0.5511, 0.7372, 0.3995], ["Si", 0.3939, 0.6504, 0.8537], ["O", 0.4109, 0.6488, 0.1218], ["O", 0.5119, 0.0998, 0.5512], ["O", 0.0236, 0.593, 0.6106], ["Si", 0.6352, 0.9334, 0.7597], ["O", 0.507, 0.9943, 0.7528], ["O", 0.1199, 0.6065, 0.4024], ["Si", 0.0953, 0.8734, 0.6161], ["O", 0.9202, 0.507, 0.3623], ["O", 0.7146, 0.5953, 0.408], ["Zr", 0.2758, 0.7287, 0.0612], ["O", 0.9642, 0.2057, 0.3929], ["O", 0.0667, 0.5116, 0.1983], ["O", 0.422, 0.3456, 0.9138], ["O", 0.1668, 0.766, 0.5484], ["O", 0.113, 0.2223, 0.5744], ["O", 0.5959, 0.8121, 0.029], ["Si", 0.1387, 0.6259, 0.5423], ["O", 0.7372, 0.6574, 0.9494], ["O", 0.918, 0.5808, 0.8407], ["O", 0.6045, 0.3722, 0.7853], ["O", 0.2412, 0.5442, 0.5867], ["O", 0.8172, 0.3131, 0.8288], ["Si", 0.2957, 0.0646, 0.3346], ["Si", 0.1002, 0.298, 0.8847], ["Si", 0.6214, 0.7272, 0.9202], ["Zr", 0.6668, 0.3364, 0.1675], ["O", 0.2202, 0.0775, 0.215], ["O", 0.3385, 0.7662, 0.9069], ["Si", 0.8642, 0.9423, 0.8715], ["Zr", 0.7904, 0.4515, 0.45], ["O", 0.1935, 0.9814, 0.0002], ["Si", 0.0549, 0.4973, 0.3364], ["O", 0.8888, 0.0002, 0.4417], ["Si", 0.8503, 0.05, 0.0891], ["O", 0.9606, 0.8428, 0.5873], ["O", 0.4579, 0.5674, 0.5201], ["O", 0.4595, 0.5336, 0.3053], ["Si", 0.6886, 0.7264, 0.3693], ["O", 0.3275, 0.7011, 0.3768], ["O", 0.2552, 0.1515, 0.4345], ["Si", 0.0603, 0.6238, 0.1133], ["O", 0.8996, 0.0841, 0.2151], ["O", 0.2895, 0.8697, 0.167], ["O", 0.9395, 0.3675, 0.5484], ["O", 0.0674, 0.3819, 0.7792], ["O", 0.9373, 0.9966, 0.9893], ["O", 0.6957, 0.9571, 0.6357], ["Zr", 0.1894, 0.797, 0.3381], ["O", 0.9449, 0.0039, 0.7791], ["O", 0.3897, 0.6522, 0.7155], ["O", 0.3234, 0.5401, 0.9033], ["Si", 0.6537, 0.8663, 0.1441], ["Si", 0.8743, 0.6733, 0.9339], ["Si", 0.9132, 0.862, 0.455], ["O", 0.1404, 0.8839, 0.7467], ["O", 0.9876, 0.2806, 0.9685], ["O", 0.7899, 0.3764, 0.0526], ["O", 0.5682, 0.9585, 0.2025], ["O", 0.7173, 0.3625, 0.3275], ["O", 0.7153, 0.2304, 0.6355], ["Zr", 0.1012, 0.0101, 0.8577]]}, "structure_after_r2scan": {"lattice_angstrom": [[11.566, -0.139, -0.47], [-0.139, 11.707, 0.461], [-0.47, 0.461, 11.342]], "sites_fractional": [["O", 0.1285, 0.9833, 0.5461], ["O", 0.7642, 0.4527, 0.6379], ["O", 0.3654, 0.439, 0.1266], ["O", 0.4292, 0.094, 0.3006], ["O", 0.1587, 0.6253, 0.0038], ["O", 0.5245, 0.637, 0.9049], ["Si", 0.8514, 0.2841, 0.9682], ["Si", 0.025, 0.288, 0.4891], ["Si", 0.4916, 0.0848, 0.1764], ["Si", 0.2711, 0.9993, 0.1043], ["Si", 0.3679, 0.5381, 0.6356], ["Si", 0.4523, 0.6353, 0.4081], ["Si", 0.8635, 0.1096, 0.3489], ["O", 0.2128, 0.3456, 0.9863], ["O", 0.5807, 0.4899, 0.1345], ["O", 0.0202, 0.8236, 0.3574], ["Si", 0.1991, 0.1025, 0.5482], ["O", 0.7285, 0.1183, 0.3768], ["O", 0.9412, 0.6396, 0.0582], ["Si", 0.718, 0.3419, 0.7188], ["O", 0.5733, 0.1963, 0.1524], ["O", 0.6676, 0.7632, 0.2274], ["Zr", 0.9404, 0.48, 0.7195], ["Si", 0.4588, 0.536, 0.1727], ["O", 0.7923, 0.158, 0.9935], ["O", 0.6214, 0.8074, 0.786], ["O", 0.3873, 0.0721, 0.0709], ["O", 0.7904, 0.8039, 0.4221], ["O", 0.1045, 0.3742, 0.4072], ["O", 0.7549, 0.9773, 0.842], ["Zr", 0.6462, 0.1214, 0.5238], ["Si", 0.3323, 0.4174, 0.9889], ["O", 0.1436, 0.1811, 0.856], ["Si", 0.4359, 0.1022, 0.6916], ["O", 0.9098, 0.8078, 0.8858], ["O", 0.1318, 0.729, 0.176], ["O", 0.3954, 0.4178, 0.7098], ["O", 0.44, 0.2046, 0.7766], ["Si", 0.4692, 0.3344, 0.8044], ["O", 0.2777, 0.9324, 0.3894], ["O", 0.7513, 0.9521, 0.119], ["O", 0.2918, 0.0765, 0.6696], ["O", 0.559, 0.7294, 0.4177], ["Si", 0.3904, 0.649, 0.8534], ["O", 0.409, 0.6586, 0.1186], ["O", 0.4818, 0.1314, 0.5622], ["O", 0.0149, 0.5893, 0.6067], ["Si", 0.6428, 0.9422, 0.7538], ["O", 0.5178, 0.0043, 0.7639], ["O", 0.1096, 0.6025, 0.4], ["Si", 0.1042, 0.8557, 0.6106], ["O", 0.9168, 0.4869, 0.3394], ["O", 0.7246, 0.5924, 0.3998], ["Zr", 0.2755, 0.7478, 0.0496], ["O", 0.9385, 0.2159, 0.4009], ["O", 0.0866, 0.5062, 0.1989], ["O", 0.438, 0.3484, 0.9384], ["O", 0.1708, 0.7537, 0.5468], ["O", 0.1114, 0.2019, 0.5739], ["O", 0.5899, 0.828, 0.0112], ["Si", 0.1308, 0.6171, 0.5425], ["O", 0.74, 0.676, 0.9549], ["O", 0.9007, 0.5878, 0.8344], ["O", 0.6056, 0.3596, 0.7884], ["O", 0.2319, 0.5315, 0.5918], ["O", 0.8254, 0.328, 0.8243], ["Si", 0.2961, 0.0596, 0.3311], ["Si", 0.1041, 0.2978, 0.9053], ["Si", 0.6198, 0.7377, 0.9164], ["Zr", 0.6619, 0.3453, 0.1636], ["O", 0.2153, 0.0711, 0.2031], ["O", 0.3382, 0.7646, 0.8923], ["Si", 0.8902, 0.9442, 0.8818], ["Zr", 0.7943, 0.4453, 0.4441], ["O", 0.2009, 0.9608, 0.983], ["Si", 0.0545, 0.4898, 0.3341], ["O", 0.9093, 0.9951, 0.419], ["Si", 0.8405, 0.0531, 0.0862], ["O", 0.9676, 0.8312, 0.5781], ["O", 0.4528, 0.5548, 0.5314], ["O", 0.4725, 0.5413, 0.3142], ["Si", 0.687, 0.7231, 0.3681], ["O", 0.3295, 0.6952, 0.3776], ["O", 0.2561, 0.1433, 0.4272], ["Si", 0.0734, 0.6205, 0.1084], ["O", 0.8831, 0.111, 0.2081], ["O", 0.2967, 0.8733, 0.1719], ["O", 0.9415, 0.3624, 0.5609], ["O", 0.0677, 0.3931, 0.7989], ["O", 0.931, 0.9896, 0.0126], ["O", 0.6769, 0.9793, 0.6195], ["Zr", 0.1926, 0.7939, 0.3339], ["O", 0.9777, 0.0095, 0.7946], ["O", 0.385, 0.6483, 0.7116], ["O", 0.3238, 0.5344, 0.9036], ["Si", 0.6378, 0.8738, 0.1374], ["Si", 0.8749, 0.6767, 0.93], ["Si", 0.9207, 0.8581, 0.4384], ["O", 0.1499, 0.8653, 0.745], ["O", 0.9914, 0.2788, 0.9848], ["O", 0.7909, 0.3625, 0.0551], ["O", 0.552, 0.9604, 0.1893], ["O", 0.7026, 0.3501, 0.3356], ["O", 0.7049, 0.2388, 0.6312], ["Zr", 0.1464, 0.019, 0.8185]]}, "run_times": ["r²SCAN and HSE06 on the channel's crystal in our DFT code (8 atoms): 26 s on 16 vCPUs (Intel Xeon).", "melt, quench and vibrations of the glass with PET-MAD, 6 runs (105 atoms): 2,096 to 2,919 s each on 4 vCPUs (AMD EPYC).", "r²SCAN relaxation of the glass in our DFT code, 6 runs (105 atoms): 147 to 298 s each on 16 vCPUs (AMD EPYC, Intel Xeon).", "levels of the glass in our DFT code, once with HSE06 and twice with dielectric-dependent PBE0, 6 runs (105 atoms): 172 to 448 s each on 16 vCPUs (AMD EPYC, Intel Xeon).", "melt and quench of the insulator on the channel with PET-MAD, 10 runs (224 atoms): 577 to 1,143 s each on 16 vCPUs (AMD EPYC, Intel Xeon).", "r²SCAN relaxation of the stack in our DFT code, 10 runs (224 atoms): 92 to 252 s each on 16 vCPUs (AMD EPYC, Intel Xeon)."]}